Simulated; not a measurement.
{"formula": "HoSb", "space_group": "Fm-3m", "property": "plasma frequency and Fermi velocity", "method": {"name": "r²SCAN+rVV10", "program": "Our DFT code and BoltzTraP2 26.3.1", "known_error": "In our tests on 28 metals, its plasma frequencies missed the measured ones by 13% in the median and were mostly too high, most of all in the magnets Fe and FeSn, at 1.7 and 2.6 times the measured."}, "notes": ["BoltzTraP2 interpolated the bands from 120 irreducible k-points. The sums over the Fermi surface are at 300 K, without spin–orbit coupling. The plasma frequency is Drude's, unscreened. All electrons are taken to have one mean free path λ, which isn't calculated. Correlations that make electrons heavier are left out.", "The remaining notes are on the crystal's structure and ground state.", "Ho is calculated as trivalent, with its 4f electrons held in the core, so their moment and levels are left out. Its PAW file is pslibrary's, regenerated with an added f projector that was set by agreement with VASP.", "The ground state's values with spin–orbit coupling are our DFT code's without it, plus the changes that VASP finds in r²SCAN, since our DFT code can't add it with our PAW files that hold 4f electrons in the core."], "structure": {"cell": {"a": 6.131}, "sites": [["Ho", "4a", 0, 0, 0], ["Sb", "4b", 0.5, 0.5, 0.5]], "relaxed_in": "r²SCAN+rVV10", "starting_structure": "a measured one from the Crystallography Open Database"}, "values": {"plasma_frequency_eV": 2.47, "rms_fermi_velocity_1e5_m_per_s": 7.74, "resistivity_times_mean_free_path_1e-16_ohm_m2": 63.2}, "ground_state": {"method": "r²SCAN+rVV10", "program": "our DFT code", "energy_above_hull_meV_per_atom": 0, "magnetic_order_without_4f_moments": "none"}, "notes_on_the_results": {"notes": ["On their own k-mesh, these sums have 0.11 states per eV and atom at the Fermi level."]}, "run_times": {"this_property": ["Our DFT code, r²SCAN+rVV10 single point with band energies, 3 runs (2 atoms, 9×9×9 k-mesh): from 5 s (bands at 56 k-points) to 6 s (bands at 320 k-points) on 4 vCPUs (AMD EPYC), summing to 16 s.", "BoltzTraP2, band interpolation and Boltzmann transport, 2 runs (2 atoms, 4 bands): 9 s (120 irreducible k-points) and 10 s (56 irreducible k-points) on 4 vCPUs (AMD EPYC).", "Together these used 2.3 vCPU-minutes."]}}